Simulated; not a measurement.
{"formula": "CsNa2YCl6", "space_group": "R3", "property": "effective masses", "method": {"name": "r²SCAN+rVV10 without spin–orbit coupling or phonons, as the bare bands' conductivity masses, averaged over each edge's carriers at 300 K", "program": "The DFT code and BoltzTraP2 26.3.1"}, "notes": ["A carrier's mass is the harmonic mean over directions.", "The distance to the next band is the least at one k-point, among the states within 0.1 eV of the edge.", "Spin–orbit coupling splits a degenerate valence top, and can make the holes' density-of-states mass lighter.", "Coordinates of k are in the reciprocal axes of the conventional cell.", "The remaining notes are on the crystal's structure and ground state.", "The gap of a halide in r²SCAN+rVV10 is typically 25 to 35% too narrow, by our tests."], "caution": "Some of these results are doubtful; see the notes after them.", "values": {"electron_mass_mₑ": 9.4, "electron_masses_by_direction_mₑ": {"in the ab plane": 17, "along c": 5.0}, "electron_density_of_states_mass_mₑ": 17, "effective_density_of_conduction_states_at_300_K_per_cm3": 1.8e+21, "conduction_bottom_at": "zone-boundary point k = (0.5, 0, 0.5)", "distance_to_the_next_conduction_band_eV": 0.02, "hole_mass_mₑ": 4.8, "hole_masses_by_direction_mₑ": {"in the ab plane": 3.5, "along c": 17}, "hole_density_of_states_mass_mₑ": 16, "effective_density_of_valence_states_at_300_K_per_cm3": 1.6e+21, "valence_top_at": "zone-boundary point k = (0, 0, 1.5)", "distance_to_the_next_valence_band_eV": 0.0}, "structure": {"cell": {"a": 7.12, "c": 19.547}, "sites": [["Cs", "3a", 0, 0, 0], ["Na", "3a", 0, 0, 0.2143], ["Na", "3a", 0, 0, 0.7357], ["Y", "3a", 0, 0, 0.5428], ["Cl", "9b", 0.0042, 0.3232, 0.4736], ["Cl", "9b", 0.1307, 0.7837, 0.2988]], "relaxed_in": "r²SCAN+rVV10", "starting_structure": "a calculated one from the Alexandria database"}, "ground_state": {"method": "r²SCAN+rVV10", "program": "dft", "energy_above_hull_meV_per_atom": 50, "magnetic_order": "none"}, "notes_on_the_results": {"notes": ["Two bands meet at the valence top, to within 5 meV.", "HSE06 puts the conduction bottom at Γ, so the electrons' masses may differ from these."], "on_the_method": {"known_error": "We have no test on bands as narrow as its electrons' and holes', whose masses depend strongly on the functional, and whose real carriers often hop as small polarons."}}, "run_times": {"this_property": ["r²SCAN+rVV10 single point with band energies, 2 runs (10 atoms, 50 k-points): 9 s (bands at 1 k-point) and 23 s (bands at 40 k-points) on 4 vCPUs (Intel Xeon).", "r²SCAN+rVV10 single point with band energies, 4 runs (10 atoms, 50 k-points): from 14 s (bands at 320 k-points) to 31 s (bands at 292 k-points) on 16 vCPUs, summing to 98 s.", "BoltzTraP2, band interpolation and Boltzmann transport (10 atoms, 10 bands, 559 irreducible k-points): 8 s on 4 vCPUs (AMD EPYC).", "Together these used 29 vCPU-minutes."]}}